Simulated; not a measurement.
{"title": "On HfF₄(100), one Hf atom takes 3 SCH₃ in exchange for the surface's halide", "sort": "ligand exchange", "process": "A model of a step in thermal atomic layer etching. Materials and reagents are varied systematically, so this pair needn't be a known or workable etch.", "surface": "HfF₄(100). The reacting atom is one of the top Hf atoms, chosen for its low coordination. It starts with 6 F as neighbours, of which 1 F is terminal.", "notation": "Each energy is that of its equation's right side less the left, so it's negative where energy is released. What isn't in square brackets is a gas.", "series": [{"series": "On fluorides and fluorinated surfaces, a metal atom takes 3 SCH₃ in exchange for the surface's halide", "what_changes": "the surface", "here": "HfF₄(100)"}, {"series": "On HfF₄(100), one Hf atom takes 3 of an anionic ligand in exchange for the surface's halide", "what_changes": "the ligand", "here": "SCH₃"}, {"series": "On HfF₄(100), one Hf atom takes one SCH₃ after another", "what_changes": "their number", "here": 3}], "method": {"slab": "The slab was cut from the crystal, at r²SCAN+rVV10's lattice, as a stoichiometric and nonpolar one whose ending the learned potential PET-MAD chose. Both its sides were relaxed in r²SCAN+rVV10 before its lowest atoms were held. For this record DFT relaxed all but the 54 held atoms of the slab's 160 (Hf₃₂F₁₂₈), in a periodic cell of 12.51 by 12.51 Å at 104° (1.52 nm²) that is 32.5 Å high.", "dft": "Plane-wave PAW DFT in our DFT code, with a cutoff of 570 eV (around which the plane waves fade out), the Γ point alone, Gaussian smearing of 0.02 eV and a dipole correction. Each gas is one molecule in a box, at the same cutoff. Structures were converged on r²SCAN+rVV10's own forces, to 0.03 eV/Å unless a doubt says otherwise, by our optimiser, in which a learned potential only chooses the next point. Each energy is then a single point with a search for lower electronic states, magnetic ones included. The values in HSE06-D3(BJ), rev-vdW-DF2, RPBE and ωB97M-V are such single points on r²SCAN+rVV10's structures, and not those methods' own minima or saddles. RPBE has no dispersion term, so can put a state that dispersion binds, as it does a large adsorbed molecule, far too high.", "search": "Each changed surface was searched with the potential PET-MAD-S 1.6, learned from r²SCAN without spin, with D3(BJ) added, in 432 to 480 relaxations from random starts, short hot dynamics, ligands placed anew and hops of anions. Only forms in which every ligand is whole and bonded to the reacting atom, and no other metal atom has moved by over 1.6 Å, were counted. Those counts include a deeper search, from new starts and with more moves of anions, for the surface with 2 SCH₃ on its Hf atom and 2 F fewer, the surface with 3 SCH₃ on its Hf atom and 3 F fewer and the surface without its Hf atom and 4 F. The vacancy was also searched without the limit on moves, which gained 0.1 eV at most. More starts were then made from these states' forms and their relatives' (with other ligands, or more or fewer, on this slab or a like one), and most were first relaxed and ranked with a second learned potential. Such a start led DFT to the given form of [the surface with 2 SCH₃ on its Hf atom and 2 F fewer]. This record's counts and times leave out that ranking, and the starts that weren't kept. Molecules' shapes and spins were searched with the learned potential OrbMol-v2. DFT relaxed the lowest one or few of each, and its own lowest is given. A lower form may exist.", "crystal": "The bulk crystal is HfF₄ in the space group C2/c, relaxed in r²SCAN+rVV10, with a 3×3×4 mesh of k-points."}, "known_errors": ["This sort missed our check against the temperatures at which chlorosilanes and TiCl₄ begin to etch fluoride powders, which tests only an order. Over 17 cases, the energy of an atom's whole removal from one flat face in r²SCAN+rVV10 put 28 of 38 like pairs (74%) in the measured order, where the mark was 75% and chance gives 50%. Those cases rest on seven slabs, and no other ligand or sort of surface was tested.", "A search with twice the effort and another seed led DFT to a form of one of the changed surfaces over 0.1 eV lower in 11 of 46 repeated cases (by up to 1.33 eV). Those repeats were made without any deeper search. On halides, slabs with 1.5 to 2.1 times the atoms changed 12 cases' energies by 0.076 eV on average (2.1% of their mean size), and by at most 0.22. VASP, on the same structures and where it found the same total moments, changed 26 cases' energies by 0.035 eV on average (1.3% of their mean size), and by at most 0.18. A finer k-mesh changed 24 cases' energies by 0.007 eV on average (0.2% of their mean size), and by at most 0.08.", "With two or more ligands on the atom, one search alone can miss a far lower form. ", "Molecules and crystals passed our check of the changes between like cases, against measured or tabulated enthalpies, which include the vibrations that these energies lack. r²SCAN+rVV10's mean errors, with their shares of the enthalpies' mean size, were 0.17 eV (5%) for 19 sublimations of halides, 0.10 eV (9%) for 13 gaseous dimers and adducts, 0.31 eV (33%) for 9 gas reactions that each exchange two to four F for Cl (half of it from InF₃ alone) and 0.33 eV (35%) for 4 reactions that form gaseous acetylacetonates. In the first two groups its values mostly lie above the enthalpies. On r²SCAN+rVV10's structures the four shares were 4, 8, 50 and 52% in HSE06-D3(BJ); 11, 10, 39 and 46% in rev-vdW-DF2; 43, 42, 41 and 53% in RPBE; 4, 5, 35 and 24% in ωB97M-V.", "Energies are electronic ones, extrapolated to no smearing, with no zero-point, thermal or entropy terms and no spin–orbit coupling. They hold for this slab and coverage, and the slab's size wasn't varied for this case.", "These are differences between minima. No barrier was calculated, nor any decomposition of the ligands, and each gas is the one written molecule, though some would condense or form larger ones."], "values": [{"quantity": "energy to take up the last ligand from its acid", "definition": "[the surface with 2 SCH₃ on its Hf atom and 2 F fewer] + CH₃SH → [the surface with 3 SCH₃ on its Hf atom and 3 F fewer] + HF", "eV": {"r²SCAN+rVV10": 0.96, "HSE06-D3(BJ)": 0.78, "rev-vdW-DF2": 0.94, "RPBE": 1.33, "ωB97M-V": 0.94}, "agreement": "The 4 methods with dispersion agree on the sign, and span 0.18 eV, or 19% of r²SCAN+rVV10's value. RPBE, without dispersion, has the same sign as r²SCAN+rVV10."}, {"quantity": "energy for the atom to leave with its ligands", "definition": "[the surface with 3 SCH₃ on its Hf atom and 3 F fewer] → [the surface without its Hf atom and 4 F] + HfF(SCH₃)₃", "eV": {"r²SCAN+rVV10": 4.11, "HSE06-D3(BJ)": 3.92, "rev-vdW-DF2": 3.14, "RPBE": 0.31, "ωB97M-V": 4.23}, "agreement": "The 4 methods with dispersion agree on the sign, and span 1.09 eV, or 27% of r²SCAN+rVV10's value. RPBE, without dispersion, has the same sign as r²SCAN+rVV10."}, {"quantity": "energy for the atom to leave as its plain halide", "definition": "[the starting surface] → [the surface without its Hf atom and 4 F] + HfF₄", "eV": {"r²SCAN+rVV10": 3.65, "HSE06-D3(BJ)": 3.23, "rev-vdW-DF2": 2.69, "RPBE": 0.81, "ωB97M-V": 3.69}, "agreement": "The 4 methods with dispersion agree on the sign, and span 1.00 eV, or 27% of r²SCAN+rVV10's value. RPBE, without dispersion, has the same sign as r²SCAN+rVV10."}, {"quantity": "energy of the whole removal from this site", "definition": "[the starting surface] + 3 CH₃SH → [the surface without its Hf atom and 4 F] + HfF(SCH₃)₃ + 3 HF", "eV": {"r²SCAN+rVV10": 6.36, "HSE06-D3(BJ)": 5.69, "rev-vdW-DF2": 5.4, "RPBE": 3.77, "ωB97M-V": 6.48}, "agreement": "The 4 methods with dispersion agree on the sign, and span 1.08 eV, or 17% of r²SCAN+rVV10's value. RPBE, without dispersion, has the same sign as r²SCAN+rVV10."}, {"quantity": "energy of the whole removal from the bulk crystal", "definition": "[one Hf atom's share of the bulk crystal] + 3 CH₃SH → HfF(SCH₃)₃ + 3 HF", "eV": {"r²SCAN+rVV10": 5.44, "HSE06-D3(BJ)": 4.85, "rev-vdW-DF2": 4.68, "RPBE": 3.45, "ωB97M-V": 5.56}, "agreement": "The 4 methods with dispersion agree on the sign, and span 0.88 eV, or 16% of r²SCAN+rVV10's value. RPBE, without dispersion, has the same sign as r²SCAN+rVV10."}], "notes": ["In the search for the surface with 2 SCH₃ on its Hf atom and 2 F fewer, the learned potential met a form 0.29 eV below the given one, in which a ligand broke up or bonded to another atom than a metal's, and which DFT didn't calculate. That form was passed over, so the state may be metastable.", "In the search for the surface with 3 SCH₃ on its Hf atom and 3 F fewer, the learned potential met a form 0.33 eV below its own lowest, in which a ligand broke up or bonded to another atom than a metal's, and which DFT didn't calculate. That form was passed over, so the state may be metastable."], "states": {"about": "All of these are r²SCAN+rVV10's, unless a key names another method. An atom's number is its place in the cell, and a bonded neighbour is any atom within about 1.3 times the sum of the covalent radii. A slab's gap and edges are those of the whole thin slab at its k-points, surface states and underside included, so they aren't the material's own. Where a molecule has no bound empty level, its LUMO is a state of its box. The dipole is the whole cell's, and is positive where its positive end is on top. Numbers differ from state to state. Positions are those of the reacting atom, its ligands and their bonded neighbours, or of the atoms around a vacancy, with the vacuum along +z.", "each": [{"state": "the starting surface", "formula": "Hf₃₂F₁₂₈", "bonded_neighbours_Å": {"Hf30": "F148 1.87, F128 2.01, F134 2.02, F117 2.02, F139 2.04, F109 2.11"}, "bonds_that_tie_it_to_the_surface_Å": {"Hf30": [2.01, 2.02, 2.02, 2.04, 2.11]}, "bader_charges_e": {"Hf30": 2.91}, "gap_eV": {"r²SCAN+rVV10": 6.05, "HSE06-D3(BJ)": 7.61}, "band_edges_from_the_vacuum_eV": {"r²SCAN+rVV10": {"highest_filled": -10.83, "lowest_empty": -4.78}, "HSE06-D3(BJ)": {"highest_filled": -11.99, "lowest_empty": -4.38}}, "dipole_e_Å": 0.0, "positions_Å": "Hf30 4.20 6.51 17.83; F109 5.38 6.00 16.17; F117 4.10 4.52 18.15; F128 5.95 7.34 18.35; F134 3.69 8.34 17.14; F139 2.76 6.08 16.46; F148 3.32 6.80 19.46"}, {"state": "the surface with 2 SCH₃ on its Hf atom and 2 F fewer", "formula": "Hf₃₂C₂H₆S₂F₁₂₆", "other_starts_relaxed_by_dft_lie_higher_by_eV": [0.1, 0.21, 0.28, 0.28], "bonded_neighbours_Å": {"Hf30": "F146 1.89, F133 2.06, F117 2.06, F138 2.08, F109 2.21, S164 2.59, S159 2.77"}, "bonds_that_tie_it_to_the_surface_Å": {"Hf30": [2.06, 2.06, 2.08, 2.21]}, "ligands'_bonds_to_metal_atoms_Å": ["SCH₃: S159–Hf24 2.61, S159–Hf30 2.77", "SCH₃: S164–Hf21 2.63, S164–Hf30 2.59"], "rise_from_its_starting_place_Å": 0.11, "bader_charges_e": {"Hf30": 2.74, "S159": -0.62, "S164": -0.62, "sum over the ligands": -0.97}, "gap_eV": {"r²SCAN+rVV10": 3.3, "HSE06-D3(BJ)": 4.29}, "dipole_e_Å": 0.65}, {"state": "the surface with 3 SCH₃ on its Hf atom and 3 F fewer", "formula": "Hf₃₂C₃H₉S₃F₁₂₅", "other_starts_relaxed_by_dft_lie_higher_by_eV": [0.0, 0.09, 0.3], "bonded_neighbours_Å": {"Hf30": "F117 2.06, F133 2.07, F138 2.09, F109 2.26, S163 2.40, S168 2.58, S158 2.82"}, "bonds_that_tie_it_to_the_surface_Å": {"Hf30": [2.06, 2.07, 2.09, 2.26]}, "ligands'_bonds_to_metal_atoms_Å": ["SCH₃: S158–Hf24 2.60, S158–Hf30 2.82", "SCH₃: S163–Hf30 2.40", "SCH₃: S168–Hf21 2.66, S168–Hf30 2.58"], "rise_from_its_starting_place_Å": 0.18, "bader_charges_e": {"Hf30": 2.57, "S158": -0.61, "S163": -0.56, "S168": -0.63, "sum over the ligands": -1.47}, "gap_eV": {"r²SCAN+rVV10": 2.62, "HSE06-D3(BJ)": 3.53}, "band_edges_from_the_vacuum_eV": {"r²SCAN+rVV10": {"highest_filled": -6.43, "lowest_empty": -3.81}, "HSE06-D3(BJ)": {"highest_filled": -6.93, "lowest_empty": -3.4}}, "dipole_e_Å": 0.81, "positions_Å": "Hf21 7.69 8.73 17.90; Hf24 3.02 2.73 17.82; Hf30 3.99 6.36 18.01; F109 5.40 6.14 16.25; F117 4.37 4.34 17.87; F133 3.73 8.28 17.27; F138 2.83 6.06 16.29; S158 1.71 4.81 18.65; C159 1.30 4.53 20.39; H160 0.53 3.76 20.43; H161 2.18 4.22 20.95; H162 0.91 5.46 20.79; S163 3.25 7.07 20.18; C164 4.12 8.54 20.83; H165 4.60 8.26 21.76; H166 4.85 8.93 20.12; H167 3.37 9.30 21.01; S168 6.43 6.58 18.81; C169 6.69 6.55 20.61; H170 6.72 7.56 21.00; H171 5.89 5.97 21.06; H172 7.66 6.07 20.77"}, {"state": "CH₃SH", "formula": "CH₄S", "bonded_neighbours_Å": {"H1": "S2 1.34"}, "bader_charges_e": {"H1": -0.06, "S2": 0.02}}, {"state": "HF", "formula": "HF", "bonded_neighbours_Å": {"H1": "F2 0.92"}, "bader_charges_e": {"H1": 0.72, "F2": -0.72}}, {"state": "the surface without its Hf atom and 4 F", "formula": "Hf₃₁F₁₂₄", "other_starts_relaxed_by_dft_lie_higher_by_eV": [0.05, 0.13, 0.31], "bonded_neighbours_Å": {"F136": "Hf30 1.91", "F115": "Hf24 1.88", "Hf21": "F126 1.88, F138 1.89, F108 2.01, F109 2.11, F125 2.13, F112 2.14", "Hf24": "F115 1.88, F140 1.89, F141 2.03, F116 2.07, F121 2.11, F130 2.13", "Hf29": "F143 1.86, F129 2.03, F123 2.05, F128 2.06, F127 2.06, F137 2.08", "Hf22": "F52 2.02, F50 2.03, F112 2.04, F53 2.04, F45 2.08, F118 2.08, F111 2.09", "F126": "Hf21 1.88", "Hf25": "F139 1.88, F131 1.91, F122 2.13, F141 2.14, F117 2.15, F114 2.16, F108 2.20"}, "gap_eV": {"r²SCAN+rVV10": 5.8, "HSE06-D3(BJ)": 7.39}, "dipole_e_Å": -0.1, "positions_Å": "Hf21 -1.84 -3.47 17.81; Hf22 -2.16 -6.42 15.01; Hf24 2.93 2.53 17.92; Hf25 -0.41 0.39 17.89; Hf29 2.57 10.26 16.90; F115 2.97 4.06 19.01; F126 -1.27 -4.56 19.22; F136 2.88 6.15 16.21"}, {"state": "HfF(SCH₃)₃", "formula": "HfC₃H₉S₃F", "other_starts_relaxed_by_dft_lie_higher_by_eV": [0.02], "bonded_neighbours_Å": {"Hf1": "F2 1.89, S3 2.39, S13 2.40, S8 2.40"}, "bader_charges_e": {"Hf1": 2.28, "F2": -0.7, "S3": -0.53, "S8": -0.57, "S13": -0.57}, "homo_lumo_gap_eV": {"r²SCAN+rVV10": 3.92, "HSE06-D3(BJ)": 4.72}, "positions_Å": "Hf1 9.26 9.71 8.36; F2 9.54 11.57 8.54; S3 9.96 9.03 6.18; C4 9.24 7.41 6.62; H5 8.44 7.17 5.92; H6 10.02 6.65 6.58; H7 8.81 7.37 7.63; S8 10.65 8.62 9.99; C9 12.19 9.45 9.41; H10 11.99 10.39 8.89; H11 12.80 9.67 10.28; H12 12.74 8.78 8.74; S13 7.00 9.11 8.88; C14 6.82 10.34 10.24; H15 7.75 10.88 10.44; H16 6.06 11.07 9.96; H17 6.52 9.81 11.14"}, {"state": "HfF₄", "formula": "HfF₄", "bonded_neighbours_Å": {"Hf1": "F5 1.89, F2 1.89, F4 1.89, F3 1.89"}, "bader_charges_e": {"Hf1": 2.78, "F5": -0.69}}]}, "run_times": ["r²SCAN+rVV10 relaxation in our DFT code, with the learned potential PET-MAD choosing the steps, 18 runs (155 to 172 atoms): 59 to 1,262 s each on 16 vCPUs (AMD EPYC, AMD EPYC 9755, Intel Xeon).", "r²SCAN+rVV10 single point in our DFT code, with a search for lower electronic states, 18 runs (155 to 172 atoms): 144 to 756 s each on 16 vCPUs (AMD EPYC, AMD EPYC 9755, Intel Xeon, Intel Xeon Platinum 8488C).", "search for low forms with the learned potential PET-MAD and D3(BJ), 7 runs (155 to 172 atoms): 1,837 to 5,680 s each on 16 vCPUs (AMD EPYC, Intel Xeon).", "search for low forms with the learned potential PET-MAD and D3(BJ), 3 runs (155 to 160 atoms): 2,916 to 3,122 s each on 32 vCPUs (AMD EPYC).", "rev-vdW-DF2 single point in our DFT code, with a search for lower electronic states, 5 runs (155 to 172 atoms): 68 to 282 s each on 16 vCPUs (AMD EPYC, AMD EPYC 9755).", "RPBE single point in our DFT code, with a search for lower electronic states, 5 runs (155 to 172 atoms): 55 to 187 s each on 16 vCPUs (AMD EPYC, AMD EPYC 9755, Intel Xeon).", "HSE06-D3(BJ) single point in our DFT code, with a search for lower electronic states, 2 runs (155 to 160 atoms): 26 to 29 s each on one H200.", "ωB97M-V single point in our DFT code, with a search for lower electronic states, 2 runs (155 to 160 atoms): 72 to 75 s each on one H200.", "HSE06-D3(BJ) single point in our DFT code, with a search for lower electronic states, 3 runs (155 to 172 atoms): 26 to 31 s each on one H100.", "ωB97M-V single point in our DFT code, with a search for lower electronic states, 3 runs (155 to 172 atoms): 77 to 87 s each on one H100.", "search for a molecule's low forms with the learned potential OrbMol-v2, 4 runs (2 to 17 atoms): 11 to 77 s each on 8 vCPUs (AMD EPYC, Intel Xeon).", "r²SCAN+rVV10 relaxation of a molecule in our DFT code, with the learned potential OrbMol-v2 choosing the steps, 5 runs (2 to 17 atoms): 12 to 170 s each on 16 vCPUs (AMD EPYC, Intel Xeon).", "r²SCAN+rVV10 single point of a molecule in our DFT code, with a search for lower electronic states, 3 runs (2 to 6 atoms): 32 to 57 s each on 8 vCPUs (AMD EPYC).", "rev-vdW-DF2 single point of a molecule in our DFT code, with a search for lower electronic states, 3 runs (2 to 6 atoms): 18 to 25 s each on 8 vCPUs (AMD EPYC).", "RPBE single point of a molecule in our DFT code, with a search for lower electronic states, 3 runs (2 to 6 atoms): 9 to 13 s each on 8 vCPUs (AMD EPYC).", "HSE06-D3(BJ) single point of a molecule in our DFT code, with a search for lower electronic states, 2 runs (2 to 6 atoms): 19 to 25 s each on 8 vCPUs (AMD EPYC).", "ωB97M-V single point of a molecule in our DFT code, with a search for lower electronic states, 2 runs (2 to 6 atoms): 66 to 85 s each on 8 vCPUs (AMD EPYC).", "r²SCAN+rVV10 single point of a molecule in our DFT code, with a search for lower electronic states, 2 runs (17 atoms): 159 to 198 s each on 16 vCPUs (Intel Xeon).", "rev-vdW-DF2 single point of a molecule in our DFT code, with a search for lower electronic states (17 atoms): 40 s on 16 vCPUs (AMD EPYC).", "RPBE single point of a molecule in our DFT code, with a search for lower electronic states (17 atoms): 32 s on 16 vCPUs (AMD EPYC).", "HSE06-D3(BJ) single point of a molecule in our DFT code, with a search for lower electronic states (17 atoms): 94 s on 16 vCPUs (Intel Xeon).", "ωB97M-V single point of a molecule in our DFT code, with a search for lower electronic states (17 atoms): 377 s on 16 vCPUs (Intel Xeon).", "HSE06-D3(BJ) single point of a molecule in our DFT code, with a search for lower electronic states (5 atoms): 11 s on one H200.", "ωB97M-V single point of a molecule in our DFT code, with a search for lower electronic states (5 atoms): 17 s on one H100.", "r²SCAN+rVV10 single point of the bulk crystal in our DFT code, with a search for lower electronic states (30 atoms): 32 s on 16 vCPUs (AMD EPYC).", "rev-vdW-DF2 single point of the bulk crystal in our DFT code, with a search for lower electronic states (30 atoms): 13 s on 16 vCPUs (AMD EPYC).", "RPBE single point of the bulk crystal in our DFT code, with a search for lower electronic states (30 atoms): 12 s on 16 vCPUs (AMD EPYC).", "HSE06-D3(BJ) single point of the bulk crystal in our DFT code, with a search for lower electronic states (30 atoms): 26 s on one H200.", "ωB97M-V single point of the bulk crystal in our DFT code, with a search for lower electronic states (30 atoms): 43 s on one H200."]}